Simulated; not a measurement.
{"formula": "La2RuInC", "space_group": "P4/mmm", "property": "orbital make-up of the electronic states", "method": {"name": "r²SCAN, with Löwdin's projections of the states", "program": "our DFT code", "known_error": "In our tests on 61 crystals, our DFT code and VASP agreed within 0.05 eV on a centre and 1 point on a share nine times in ten, but another choice of orbitals often changes a share by 10 to 60% of itself, and typically moves a centre by 0.1 eV, or by 0.3 for an early metal's d and 0.7 for a metal's p."}, "notes": ["Our DFT code projects the states on free atoms' orbitals, made orthogonal by Löwdin's method, and our own script averages over energy, so counts and shares are approximate.", "A shell's centre is the mean energy of the middle 80% of its filled states, over all its element's atoms, and its marks are the means around their 10% and 90% points. Its count includes its share of the bonds, so a formally empty shell has one too.", "Energies are from the Fermi level, and states are counted down to −12 eV, or −17 for La 5d, In 5s, In 5p and C 2p. A shell may have gaps between its marks, so its centre is a mean and needn't be a level. Weight in a distant band can pull a mark far out, and the centre too.", "Densities of states are of both spins, and are converged to about 5%, except beside narrow peaks and in dips. Those at the Fermi level are averaged over about 0.1 eV, so beside a steep edge they take in its tail.", "The rest of the states lies in shells that aren't named, such as most elements' outer s, or in no orbital, as between the atoms. Most metals' empty p shells aren't projected on, so their neighbours' counts and shares take in part of that weight.", "The d shell of La is wide enough to take in part of the neighbours' states, so its weight in the filled states and at the Fermi level can be too high.", "The f shell of La is empty in the free atom, so its count is mixed in from other states, and its weight in the filled states and at the Fermi level depends much on the projection.", "These states are calculated without spin–orbit coupling, which would split In 5p."], "values": {"filled_shells": {"La 5d": {"electrons_per_atom": 2.1, "centre_eV": -2.28, "lower_mark_eV": -6.6, "upper_mark_eV": -0.5}, "La 4f": {"electrons_per_atom": 0.2, "centre_eV": -1.59, "lower_mark_eV": -4.7, "upper_mark_eV": -0.2}, "Ru 4d": {"electrons_per_atom": 7.1, "centre_eV": -2.26, "lower_mark_eV": -5.0, "upper_mark_eV": -0.9}, "In 5s": {"electrons_per_atom": 1.2, "centre_eV": -5.55, "lower_mark_eV": -6.2, "upper_mark_eV": -3.9}, "In 5p": {"electrons_per_atom": 1.9, "centre_eV": -1.6, "lower_mark_eV": -3.1, "upper_mark_eV": -0.4}, "C 2p": {"electrons_per_atom": 3.1, "centre_eV": -3.12, "lower_mark_eV": -5.2, "upper_mark_eV": -1.0}}, "states_at_the_fermi_level_per_eV_per_atom": 0.49, "mean_states_per_eV_per_atom_in_ranges_from_the_fermi_level": {"−1.5 to 0 eV": 0.73, "−0.3 to 0 eV": 0.53, "0 to 0.3 eV": 0.51, "0 to 1.5 eV": 0.83}, "shares_at_the_fermi_level_percent": {"La 5d": 31, "Ru 4d": 26, "In 5p": 20, "La 4f": 7, "C 2p": 7, "In 5s": 2, "the rest": 8}, "states_at_the_fermi_level_per_eV_per_atom_of_its_element": {"La 5d": 0.39, "La 4f": 0.087, "Ru 4d": 0.63, "In 5s": 0.054, "In 5p": 0.49, "C 2p": 0.17}}, "structure": {"cell": {"a": 5.435, "c": 3.933}, "sites": [["La", "2e", 0, 0.5, 0.5], ["Ru", "1a", 0, 0, 0], ["In", "1c", 0.5, 0.5, 0], ["C", "1b", 0, 0, 0.5]], "relaxed_in": "r²SCAN", "starting_structure": "a calculated one from the Alexandria database"}, "ground_state": {"method": "r²SCAN", "program": "our DFT code", "energy_above_hull_meV_per_atom": 83, "magnetic_order": "none"}, "notes_on_the_results": {"notes": ["Within 1.5 eV of the Fermi level the density of states, per eV and atom and averaged over about 0.1 eV, is highest (1.42) at the lower end of that range. Within 1.5 eV of the Fermi level it is lowest (0.41) at −0.35 eV."]}, "run_times": {"this_property": ["Our DFT code, r²SCAN single point with density of states (5 atoms, 441 k-points, 2,448-point k-mesh for the density of states): 33 s on 4 vCPUs (AMD EPYC)."]}}